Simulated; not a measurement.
{"material": "amorphous Y₄₄Zr₂₅Al₂₂Hf₉ oxide", "family": "amorphous high-κ oxides", "design": {"base": "Y", "second": "Zr", "second_percent": 25, "third": "Al", "third_percent": 22, "fourth": "Hf", "fourth_percent": 9, "nitrogen": 0}, "nominal_atomic_percent": {"Al": 8.24, "Hf": 3.37, "O": 62.55, "Y": 16.48, "Zr": 9.36}, "method": "One cell of this glass, which learned potentials quenched from the melt and DFT then relaxed. One cell's values scatter about the glass's. Springs kept the hot anions from pairing. So fast a quench leaves more disorder than a real glass has, and the composition may really crystallise or unmix. VASP then calculated the cells in r²SCAN+rVV10 at one k-point, without spin. A cell counts as relaxed if no force is over 0.15 eV/Å. A learned potential proposes how the ions follow a strain or a field, and directions in which it slides are pinned. That can leave one cell's modulus a fifth too high. The moduli are Voigt's averages, an upper bound. Neighbours are counted within 1.32 times the cation's usual distance to its three nearest anions, and their means are over the cations. The mean bond length averages each kind of bond's median. The formation energy is from the elements' crystals and molecules, whose runs had their own cutoff and k-meshes, with no correction. The electrons' responses are plain r²SCAN's. The spectrum is of independent electrons on a finer mesh, with the empty bands raised by HSE06's shift. Tauc's line is fitted where α is 30,000 to 200,000 per cm, and no gap is given where it ends well below the cells' lowest transitions. The index is at 633 nm, from ε∞ in a finite field, with that spectrum's dispersion.", "check_against_measurements": {"summary": "Against measurements on dense films and bulk glasses of oxides and oxynitrides, this method's mean error, and its root-mean-square error in a change, were: density 1% low and 5% (45 cases); Young's modulus 18% low and 21% (29 cases); index 1% high and 3% (34 cases); dielectric constant κ 3% low and 37% (76 cases); Tauc gap 13% low and 23% (31 cases, and 1 with no value). Over amorphous materials of all sorts, they were 1% high and 2% for 50 bond lengths, and 1% high and 13% for 53 coordination numbers. No formation energy or thermal conductivity was compared.", "properties": {"density": {"bar": "met", "least_change_taken_as_resolved": "12%"}, "Young's modulus": {"bar": "missed, with an error in a change of 21% (23% among films), against a bar of 11% and 64% for predicting no change", "least_change_taken_as_resolved": "26%"}, "refractive index": {"bar": "missed, with an error in a change of 4.1% among films, against a bar of 3.5% and 19% for predicting no change", "least_change_taken_as_resolved": "7%"}, "dielectric constant κ": {"bar": "missed, with an error in a change of 37% (45% among films), against a bar of 15% and 90% for predicting no change", "least_change_taken_as_resolved": "57%"}, "Tauc gap": {"bar": "missed, with an error in a change of 23%, against a bar of 9% and 39% for predicting no change", "least_change_taken_as_resolved": "26%"}, "mean bond length": {"bar": "missed, with an error in a change of 2.7% among films, against a bar of 2% and 22% for predicting no change", "least_change_taken_as_resolved": "4%"}, "mean coordination number": {"bar": "missed, with an error in a change of 13% (15% among films), against a bar of 10% and 69% for predicting no change", "least_change_taken_as_resolved": "17%"}}}, "atoms_in_the_cell": {"Al": 8, "Hf": 3, "O": 60, "Y": 16, "Zr": 9}, "density_g_per_cm3": 5.474, "youngs_modulus_gpa": 142.732, "mean_coordination": 6.306, "mean_bond_length_angstrom": 2.168, "formation_energy_ev_per_atom": -3.69, "static_dielectric_constant": 20.47, "refractive_index": 2.017, "tauc_gap_ev": 5.495, "bulk_modulus_gpa": 128.121, "shear_modulus_gpa": 54.298, "electronic_dielectric_constant": 3.954, "hse06_gap_between_levels_at_gamma_ev": 5.173, "failures": [], "structure_from_the_learned_potential": {"cubic_cell_side_angstrom": 10.649, "positions_angstrom": {"Al": [[6.574, 2.678, 5.376], [7.455, 3.961, 3.14], [2.054, 0.398, 2.587], [6.364, 9.894, 10.14], [10.381, 6.734, 9.964], [6.192, 3.598, 8.146], [4.988, 0.727, 1.739], [10.55, 9.266, 8.654]], "Hf": [[9.692, 1.767, 3.409], [0.7, 3.21, 5.765], [10.013, 6.124, 4.32]], "O": [[1.337, 2.679, 10.55], [3.414, 0.817, 8.687], [0.934, 8.152, 9.683], [7.139, 6.88, 8.361], [0.959, 6.006, 2.998], [8.249, 5.367, 3.721], [1.931, 10.59, 0.902], [4.758, 10.262, 0.294], [3.016, 6.79, 6.296], [4.719, 2.976, 6.514], [9.6, 2.019, 9.485], [3.093, 3.966, 3.142], [3.612, 1.121, 2.814], [7.146, 3.829, 6.635], [6.349, 8.602, 5.86], [8.936, 10.503, 3.334], [7.232, 1.192, 6.346], [0.725, 9.47, 6.949], [2.563, 4.2, 5.532], [0.683, 7.559, 5.134], [5.266, 2.317, 1.01], [0.094, 5.266, 6.092], [10.571, 3.684, 3.909], [3.599, 9.906, 6.714], [7.901, 2.502, 4.027], [4.637, 6.542, 3.344], [10.411, 1.272, 5.362], [2.954, 7.889, 1.049], [4.661, 4.298, 8.832], [2.111, 5.302, 8.498], [9.758, 8.012, 3.246], [8.517, 6.863, 5.86], [6.009, 1.992, 8.924], [2.281, 1.552, 5.344], [9.181, 7.264, 0.537], [8.903, 9.9, 8.545], [5.084, 6.243, 0.538], [5.287, 5.899, 6.443], [3.624, 7.669, 9.016], [7.531, 0.198, 0.382], [0.861, 0.108, 9.08], [9.854, 3.199, 7.186], [0.867, 1.676, 2.417], [10.092, 9.786, 0.954], [7.404, 4.258, 9.266], [8.821, 9.688, 5.891], [9.286, 2.22, 1.466], [5.921, 10.216, 2.612], [6.15, 9.584, 8.404], [7.082, 8.046, 3.056], [3.188, 4.363, 0.561], [1.045, 5.99, 0.406], [9.779, 7.53, 8.229], [1.655, 2.585, 7.616], [6.759, 8.378, 0.35], [5.848, 3.913, 4.005], [5.41, 1.317, 4.797], [9.964, 5.158, 9.242], [1.389, 9.684, 3.441], [7.122, 4.276, 1.454]], "Y": [[1.113, 7.019, 7.21], [6.991, 10.261, 4.508], [0.796, 8.072, 1.672], [9.112, 1.047, 7.258], [6.577, 6.573, 4.677], [2.736, 6.081, 4.254], [8.636, 5.229, 7.416], [4.885, 4.535, 1.936], [5.267, 0.694, 7.275], [4.72, 7.975, 7.201], [7.542, 2.439, 0.051], [7.199, 6.159, 10.456], [3.815, 2.572, 9.957], [1.299, 4.031, 1.846], [5.092, 8.158, 1.852], [2.853, 9.577, 9.938]], "Zr": [[3.025, 6.228, 10.33], [8.295, 9.046, 1.659], [0.078, 0.977, 0.345], [2.049, 0.469, 7.156], [3.793, 2.543, 4.538], [0.367, 3.464, 8.943], [10.457, 9.337, 4.726], [3.723, 4.847, 7.104], [7.956, 8.439, 7.376]]}}, "structure_relaxed_by_dft": {"cubic_cell_side_angstrom": 10.626, "positions_angstrom": {"Al": [[6.571, 2.649, 5.36], [7.447, 3.941, 3.129], [2.063, 0.399, 2.573], [6.365, 9.881, 10.113], [10.348, 6.723, 9.945], [6.139, 3.579, 8.09], [5.007, 0.727, 1.73], [10.518, 9.251, 8.649]], "Hf": [[9.685, 1.764, 3.398], [0.706, 3.205, 5.747], [9.982, 6.124, 4.32]], "O": [[1.344, 2.68, 10.518], [3.393, 0.815, 8.66], [0.921, 8.148, 9.691], [7.102, 6.87, 8.325], [0.951, 5.995, 2.99], [8.227, 5.341, 3.736], [1.953, 10.61, 0.878], [4.756, 10.251, 0.284], [3.01, 6.749, 6.304], [4.732, 2.964, 6.528], [9.581, 2.037, 9.463], [3.085, 3.957, 3.127], [3.628, 1.107, 2.809], [7.14, 3.807, 6.598], [6.326, 8.579, 5.844], [8.935, 10.483, 3.333], [7.217, 1.173, 6.34], [0.701, 9.453, 6.937], [2.564, 4.175, 5.506], [0.703, 7.552, 5.116], [5.27, 2.324, 1.02], [0.114, 5.262, 6.072], [10.55, 3.674, 3.9], [3.566, 9.848, 6.719], [7.89, 2.483, 4.017], [4.634, 6.52, 3.339], [10.401, 1.268, 5.358], [2.942, 7.86, 1.058], [4.622, 4.289, 8.828], [2.049, 5.265, 8.488], [9.728, 7.998, 3.248], [8.513, 6.858, 5.848], [5.977, 1.981, 8.904], [2.296, 1.542, 5.328], [9.166, 7.263, 0.549], [8.874, 9.887, 8.539], [5.075, 6.234, 0.526], [5.271, 5.843, 6.435], [3.594, 7.636, 8.994], [7.53, 0.218, 0.372], [0.846, 0.117, 9.052], [9.845, 3.212, 7.174], [0.878, 1.675, 2.42], [10.081, 9.784, 0.967], [7.348, 4.249, 9.215], [8.805, 9.67, 5.88], [9.281, 2.249, 1.466], [5.965, 10.196, 2.584], [6.134, 9.557, 8.386], [7.069, 8.011, 3.053], [3.175, 4.348, 0.563], [1.028, 5.963, 0.394], [9.756, 7.524, 8.226], [1.661, 2.593, 7.591], [6.752, 8.366, 0.341], [5.828, 3.876, 3.985], [5.403, 1.299, 4.782], [9.882, 5.158, 9.25], [1.396, 9.662, 3.422], [7.123, 4.292, 1.446]], "Y": [[1.102, 7.018, 7.187], [6.988, 10.236, 4.505], [0.782, 8.033, 1.673], [9.099, 1.069, 7.271], [6.56, 6.551, 4.675], [2.727, 6.078, 4.249], [8.597, 5.207, 7.399], [4.879, 4.526, 1.926], [5.241, 0.676, 7.261], [4.727, 7.922, 7.204], [7.534, 2.455, 0.031], [7.192, 6.142, 10.425], [3.798, 2.544, 9.95], [1.275, 4.022, 1.843], [5.087, 8.132, 1.847], [2.849, 9.555, 9.907]], "Zr": [[3.011, 6.205, 10.317], [8.275, 9.038, 1.664], [0.076, 0.986, 0.333], [2.03, 0.461, 7.129], [3.801, 2.536, 4.508], [0.393, 3.505, 8.925], [10.443, 9.334, 4.718], [3.682, 4.818, 7.101], [7.936, 8.432, 7.359]]}}, "run_times": ["melt and quench on the learned potential PET-MAD-S 1.6 (with VASP's single points, to correct its pressure), 6 runs (96 to 101 atoms): 5,768 to 7,948 s each on 4 vCPUs (AMD EPYC).", "r²SCAN+rVV10 relaxation in VASP, 6 runs (96 to 101 atoms): 329 to 530 s each on 16 vCPUs (AMD EPYC, Intel Xeon).", "r²SCAN response to a field in VASP, 4 runs (96 to 99 atoms): 1,444 to 2,175 s each on 16 vCPUs (AMD EPYC).", "r²SCAN+rVV10 force constants in VASP, 4 runs (96 to 99 atoms): 521 to 623 s each on 16 vCPUs (AMD EPYC).", "r²SCAN+rVV10 elastic constants in VASP, 6 runs (96 to 101 atoms): 805 to 1,355 s each on 16 vCPUs (AMD EPYC).", "HSE06 levels in VASP, 4 runs (96 to 99 atoms): 210 to 336 s each on 16 vCPUs (AMD EPYC).", "r²SCAN optical spectrum in VASP, 4 runs (96 to 99 atoms): 476 to 805 s each on 16 vCPUs (AMD EPYC, Intel Xeon)."]}